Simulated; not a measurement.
{"formula": "GaSn4Sb5", "space_group": "R3m", "property": "band gap", "method": {"name": "HSE06, without phonons or spin–orbit coupling, but for the values that name the coupling", "program": "dft", "known_error": "In our tests on 27 semiconductors to which it gave under 1 eV, HSE06 missed the measured gap by 0.2 eV on average."}, "notes": ["HSE06's band edges were sought on its k-mesh, at points where the ground state's bands lie at or near their edges, and where its own levels pointed to a narrower gap. So a place that symmetry doesn't fix is usually taken from those bands, and is only rough.", "The change that spin–orbit coupling makes to the gap is from HSE06 made self-consistent with it.", "In our tests on 16 gaps under 4 eV, HSE06 with the coupling was 0.2 eV narrower than measured on average, and it can be 1 eV narrower in an ionic crystal.", "Coordinates of k are in the reciprocal axes of the conventional cell."], "values": {"band_gap_eV": 0.48, "gap_type": "indirect", "valence_top_at": "near k = (0.04, 0.04, 0)", "conduction_bottom_at": "zone-boundary point k = (0, 0.5, 1)", "least_direct_gap_eV": 0.87, "least_direct_gap_at": "Γ", "band_gap_with_spin_orbit_eV": 0.33, "least_direct_gap_with_spin_orbit_eV": 0.72}, "structure": {"cell": {"a": 4.349, "c": 68.776}, "sites": [["Ga", "3a", 0, 0, 0], ["Sn", "3a", 0, 0, 0.1952], ["Sn", "3a", 0, 0, 0.3871], ["Sn", "3a", 0, 0, 0.608], ["Sn", "3a", 0, 0, 0.8004], ["Sb", "3a", 0, 0, 0.1543], ["Sb", "3a", 0, 0, 0.3461], ["Sb", "3a", 0, 0, 0.5477], ["Sb", "3a", 0, 0, 0.7397], ["Sb", "3a", 0, 0, 0.962]], "relaxed_in": "r²SCAN+rVV10", "starting_structure": "a calculated one from the Alexandria database"}, "ground_state": {"method": "r²SCAN+rVV10", "program": "dft", "energy_above_hull_meV_per_atom": 125, "band_gap_eV": 0.21, "band_gap_with_spin_orbit_eV": 0.09, "magnetic_order": "none"}, "run_times": {"this_property": ["HSE06 single point with band energies, 3 runs (10 atoms): from 53 s (16 k-points, bands at 2 k-points) to 94 s (49 k-points, bands at 5 k-points) on 16 vCPUs (Intel Xeon), summing to 3.5 min.", "HSE06+SOC single point with band energies (10 atoms, 16 k-points, bands at 2 k-points): 3.5 min on 32 vCPUs (Intel Xeon).", "Together these used 2.8 vCPU-hours."]}}